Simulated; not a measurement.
{"formula": "La2Ru3Ir", "space_group": "R-3m", "property": "orbital make-up of the electronic states", "method": {"name": "r²SCAN, with Löwdin's projections of the states", "program": "our DFT code", "known_error": "In our tests on 61 crystals, our DFT code and VASP agreed within 0.05 eV on a centre and 1 point on a share nine times in ten, but another choice of orbitals often changes a share by 10 to 60% of itself, and typically moves a centre by 0.1 eV, or by 0.3 for an early metal's d and 0.7 for a metal's p."}, "notes": ["Our DFT code projects the states on free atoms' orbitals, made orthogonal by Löwdin's method, and our own script averages over energy, so counts and shares are approximate.", "A shell's centre is the mean energy of the middle 80% of its filled states, over all its element's atoms, and its marks are the means around their 10% and 90% points. Its count includes its share of the bonds, so a formally empty shell has one too.", "Energies are from the Fermi level, and states are counted down to −12 eV, or −17 for La 5d. A shell may have gaps between its marks, so its centre is a mean and needn't be a level. Weight in a distant band can pull a mark far out, and the centre too.", "Densities of states are of both spins, and are converged to about 5%, except beside narrow peaks and in dips. Those at the Fermi level are averaged over about 0.1 eV, so beside a steep edge they take in its tail.", "The rest of the states lies in shells that aren't named, such as most elements' outer s, or in no orbital, as between the atoms. Most metals' empty p shells aren't projected on, so their neighbours' counts and shares take in part of that weight.", "The d shell of La is wide enough to take in part of the neighbours' states, so its weight in the filled states and at the Fermi level can be too high.", "The f shell of La is empty in the free atom, so its count is mixed in from other states, and its weight in the filled states and at the Fermi level depends much on the projection.", "These states are calculated without spin–orbit coupling, which would split Ir 5d."], "values": {"filled_shells": {"La 5d": {"electrons_per_atom": 2.3, "centre_eV": -2.49, "lower_mark_eV": -5.1, "upper_mark_eV": -0.6}, "La 4f": {"electrons_per_atom": 0.2, "centre_eV": -1.55, "lower_mark_eV": -3.6, "upper_mark_eV": -0.2}, "Ru 4d": {"electrons_per_atom": 7.2, "centre_eV": -2.14, "lower_mark_eV": -4.1, "upper_mark_eV": -0.4}, "Ir 5d": {"electrons_per_atom": 7.9, "centre_eV": -2.51, "lower_mark_eV": -4.1, "upper_mark_eV": -0.6}}, "states_at_the_fermi_level_per_eV_per_atom": 0.96, "mean_states_per_eV_per_atom_in_ranges_from_the_fermi_level": {"−1.5 to 0 eV": 1.35, "−0.3 to 0 eV": 1.45, "0 to 0.3 eV": 0.74, "0 to 1.5 eV": 0.74}, "shares_at_the_fermi_level_percent": {"Ru 4d": 66, "Ir 5d": 17, "La 5d": 9, "La 4f": 2, "the rest": 6}, "states_at_the_fermi_level_per_eV_per_atom_of_its_element": {"La 5d": 0.25, "La 4f": 0.065, "Ru 4d": 1.28, "Ir 5d": 1.0}}, "structure": {"cell": {"a": 5.33, "c": 13.833}, "sites": [["La", "6c", 0, 0, 0.3769], ["Ru", "9d", 0.5, 0, 0.5], ["Ir", "3a", 0, 0, 0]], "relaxed_in": "r²SCAN", "starting_structure": "a calculated one from the Alexandria database"}, "ground_state": {"method": "r²SCAN", "program": "our DFT code", "energy_above_hull_meV_per_atom": 57, "magnetic_order": "none"}, "notes_on_the_results": {"notes": ["Within 1.5 eV of the Fermi level the density of states, per eV and atom and averaged over about 0.1 eV, is highest (1.67) at −0.25 eV. Within 1.5 eV of the Fermi level it is lowest (0.54) at +0.70 eV."]}, "run_times": {"this_property": ["Our DFT code, r²SCAN single point with density of states (6 atoms, 8×8×8 k-mesh, 15×15×15 k-mesh for the density of states): 14 s on 16 vCPUs (AMD EPYC)."]}}